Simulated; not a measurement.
{"formula": "Gd3MgAlS7", "space_group": "P6_3", "property": "piezoelectric response", "method": {"name": "r²SCAN, from the Berry phases and stresses of strained cells, the Born charges and the vibrations at Γ, at 0 K, with those charges from Berry phases, and with the electronic permittivity in HSE06, in its magnetic order and averaged over that order's domains", "program": "dft", "known_error": "In our tests of r²SCAN on three crystals like wurtzite, d₃₃ was 2 to 20% from the measured one, and a soft crystal's coefficients, or those whose electrons' and atoms' parts largely cancel, can be much further off; none of those tests was on a magnet."}, "notes": ["Perturbation theory here doesn't take r²SCAN with spin, so the electronic permittivity, on which k² and g rest in part, is HSE06's. In our tests HSE06's electronic permittivity was 5% below the measured one in MnO, and 7 to 25% below PBEsol+U's in four oxides.", "The coefficients are the independent ones of one structural domain, in Voigt's notation, with x along a and y in the plane of a and b. e is for a held strain, and d for a free crystal. Both change sign in the inverted crystal.", "The remaining notes are on the crystal's structure and ground state.", "The gap in r²SCAN is typically 20 to 30% too narrow, by our tests.", "r²SCAN can choose the wrong magnetic order, or give one to a crystal that really has none."], "caution": "The crystal's structure or ground state is in some doubt; see the notes after the results.", "values": {"largest_longitudinal_e_C_per_m2": 1.08, "largest_longitudinal_d_pC_per_N": 13.6, "largest_shear_d_pC_per_N": 13.2, "size_of_hydrostatic_d_pC_per_N": 7.2, "largest_longitudinal_g_mV_m_per_N": 92.5, "largest_thickness_coupling_k2_percent": 8.1, "largest_shear_thickness_coupling_k2_percent": 3.9, "largest_clamped_film_e31f_C_per_m2": 0.48, "largest_harvesting_figure_GPa": 1.7, "e_C_per_m2": {"e14": 0.02, "e15": 0.06, "e31": -0.12, "e33": -1.08}, "d_pC_per_N": {"d14": 0.5, "d15": 1.4, "d31": 3.2, "d33": -13.6}, "elastic_constants_GPa": {"C11": 112, "C12": 32.0, "C13": 42.9, "C33": 99.3, "C44": 42.4}}, "structure": {"cell": {"a": 9.78, "c": 6.171}, "sites": [["Gd", "6c", 0.1512, 0.38, 0], ["Mg", "2a", 0, 0, 0.3244], ["Al", "2b", "1/3", "2/3", 0.4231], ["S", "2b", "1/3", "2/3", 0.7852], ["S", "6c", 0.0946, 0.5734, 0.2696], ["S", "6c", 0.1024, 0.2413, 0.5843]], "relaxed_in": "r²SCAN", "starting_structure": "a calculated one from the Materials Project"}, "ground_state": {"method": "r²SCAN", "program": "dft", "energy_above_hull_meV_per_atom": 10, "magnetic_order": "antiferromagnetic", "kind_of_order_is_decided_in_this_method": false}, "notes_on_the_results": {"notes": ["The longitudinal e is largest in size along c, at −1.08 C/m². Of that, −0.06 comes from the electrons with the atoms held, and −1.02 from the atoms' shifts, to which the vibration at 114 cm⁻¹ (55% S, 23% Gd and 21% Mg, by kinetic energy) gives −0.86.", "A plate's most nearly longitudinal thickness vibration has a coupling k² of up to 8.1%, with the plate's normal along c. Along it, the static permittivity with the cell held is 15.1, and the stiffness against stretching is 99 GPa. A shear thickness vibration's k² is up to 3.9%, with the normal along any direction 33° from c. Its motion is along (x, y, z) = (0.81, 0.00, −0.59) if the normal lies between x and z, with an e of 0.42 C/m² in size and a stiffness at zero field of 32.8 GPa. The static permittivity along that normal is 15.1.", "In a film that its substrate holds in the plane, the transverse coefficient e₃₁,f, which is the charge on its faces for a stretch in the plane, is up to 0.48 C/m² in size, with the film's normal along any direction 56° from c. With that normal, e₃₁,f is −0.48 C/m² for a stretch along (x, y, z) = (−0.56, −0.03, 0.83) if the normal lies between x and z, against +0.02 for one across that. Of the −0.48, −0.03 comes from the electrons with the atoms held, and −0.45 from the atoms' shifts, to which the vibration at 114 cm⁻¹ (55% S, 23% Gd and 21% Mg, by kinetic energy) gives −0.34. The harvesting figure e₃₁,f²/ε is up to 1.7 GPa, with the normal along any direction 56° from c, where the film's relative permittivity is 15.5.", "In size, the largest longitudinal d is 13.6 pC/N, along c. The largest voltage coefficient g of a plate with electrodes on its faces, which is d over the free crystal's permittivity, both along its normal, is 92.5 mV m/N, along c. The largest shear coefficient of any cut is 13.2 pC/N in size, with the field along any direction 35° from c, and the shear in a plane that contains the field. The hydrostatic coefficient, which is the polarisation that an equal pressure on all sides gives, is 7.2 pC/N in size. For a field along the polar axis, in whichever sense gives the larger result, the least of the three principal strain coefficients is −3.2 pC/N.", "For comparison, the crystal was relaxed again and calculated wholly in PBEsol. Its volume there is 4.2% smaller. Its gap on the k-mesh is then 1.50 eV. That gives a largest longitudinal e of 1.27 C/m² and d of 22.2 pC/N. That relaxation, and any run in PBEsol with phonons or Berry phases, count in this record's times, but not in its values.", "The remaining notes are on the crystal's structure and ground state.", "The magnetic order is undecided, since the lowest states are too close to rank with confidence."]}, "run_times": {"this_property": ["r²SCAN finite-difference Γ-point phonons with their ground state (24 atoms, 45 k-points, spin-polarised): 1.7 h on 16 vCPUs (Intel Xeon).", "r²SCAN single point with Berry-phase polarisation, 82 runs (24 atoms, spin-polarised): from 19 s to 1.8 min (both of those: 45 k-points) on 16 vCPUs, summing to 74 min.", "HSE06 single point (24 atoms, 12 k-points, spin-polarised): 83 s on 16 vCPUs (Intel Xeon).", "HSE06 DFPT permittivity and Born charges with their ground state (24 atoms, 12 k-points, further k-points of its own for the field's response, spin-polarised): 26 min on 32 vCPUs (Intel Xeon).", "PBEsol single point, 2 runs (24 atoms, spin-polarised): 22 s (36 k-points) and 45 s (80 k-points) on 16 vCPUs (AMD EPYC).", "PBEsol relaxation (24 atoms, 36 k-points, spin-polarised, 6 steps): 47 s on 16 vCPUs (AMD EPYC).", "PBEsol single point with band energies, 2 runs (24 atoms, 80 k-points, spin-polarised): 73 s (bands at 59 k-points) and 98 s (bands at 108 k-points) on 16 vCPUs (AMD EPYC).", "PBEsol DFPT Γ-point phonons, permittivity and Born charges with their ground state (24 atoms, 36 k-points, further k-points of its own for the field's response, spin-polarised): 13 min on 16 vCPUs (Intel Xeon).", "PBEsol single point with Berry-phase polarisation, 9 runs (24 atoms, 96 k-points, spin-polarised): 64 s to 2.1 min each on 16 vCPUs (Intel Xeon), summing to 14 min.", "Together these used 70 vCPU-hours."]}}